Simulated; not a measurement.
{"formula": "Ba5Ga4Se10", "space_group": "Fmm2", "property": "band gap under pressure", "method": {"name": "r²SCAN+rVV10, from cells of slightly less and more volume with the shape and atoms relaxed, at 0 K", "program": "dft", "known_error": "In our tests of r²SCAN on nine mostly stiff crystals without moments, the gap's dE/d ln V was on average 1.0 eV from the measured one and its dE/dP 7 meV per GPa, though a soft crystal's error per GPa can be many times that."}, "notes": ["The remaining notes are on the crystal's structure and ground state.", "The gap in r²SCAN+rVV10 is typically 20 to 30% too narrow, by our tests."], "caution": "Some of these results are doubtful; see the notes after them.", "values": {"gap_slope_with_pressure_meV_per_GPa": -5.1, "gap_slope_with_log_volume_eV": 0.19, "least_direct_gap_slope_with_log_volume_eV": 0.15, "hydrostatic_bulk_modulus_GPa": 37.0}, "structure": {"cell": {"a": 12.485, "b": 14.039, "c": 12.271}, "sites": [["Ba", "4a", 0, 0, 0], ["Ba", "8b", 0.25, 0.25, 0.099], ["Ba", "8d", 0.1443, 0, 0.3519], ["Ga", "8c", 0, 0.2509, 0.3438], ["Ga", "8d", 0.098, 0, 0.716], ["Se", "8c", 0, 0.1472, 0.1922], ["Se", "8c", 0, 0.1534, 0.4996], ["Se", "8d", 0.2465, 0, 0.5972], ["Se", "16e", 0.1524, 0.1416, 0.8372]], "relaxed_in": "r²SCAN+rVV10", "starting_structure": "a calculated one from the Materials Project"}, "ground_state": {"method": "r²SCAN+rVV10", "program": "dft", "energy_above_hull_meV_per_atom": 2, "band_gap_eV": 2.33, "magnetic_order": "none"}, "notes_on_the_results": {"notes": ["With 2% less and more volume (steps of 0.02 in ln V), and the shape and atoms relaxed, the pressure changes by +0.78 and −0.70 GPa, which is a bulk modulus of 37.0 GPa. Each 1% of volume changes a by 0.30%, b by 0.20% and c by 0.50%.", "The r²SCAN+rVV10 gap changes by −3 meV when squeezed and by +4 meV when stretched, so dE/d ln V is 0.19 eV and dE/dP is −5.1 meV per GPa.", "The least direct gap changes by −2 meV when squeezed and by +3 meV when stretched, so its dE/d ln V is 0.15 eV and its dE/dP is −3.9 meV per GPa.", "A slope of under 1 eV in the volume is within the method's error, so even its sign is unsure."]}, "run_times": {"this_property": ["r²SCAN+rVV10 relaxation in a fixed cell, 6 runs (19 atoms, 75 k-points): from 19 s (1 step) to 51 s (5 steps) on 16 vCPUs (AMD EPYC), summing to 3.9 min.", "r²SCAN+rVV10 single point with band energies, 3 runs (19 atoms, 16 k-points): from 15 s (bands at 23 k-points) to 23 s (bands at 37 k-points) on 16 vCPUs (AMD EPYC), summing to 56 s.", "Together these used 78 vCPU-minutes."]}}